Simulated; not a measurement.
{"formula": "Ca2Au3Zn4Ge", "space_group": "P-4m2", "property": "orbital make-up of the electronic states", "method": {"name": "r²SCAN, with Löwdin's projections of the states", "program": "our DFT code", "known_error": "In our tests on 61 crystals, our DFT code and VASP agreed within 0.05 eV on a centre and 1 point on a share nine times in ten, but another choice of orbitals often changes a share by 10 to 60% of itself, and typically moves a centre by 0.1 eV, or by 0.3 for an early metal's d and 0.7 for a metal's p."}, "notes": ["Our DFT code projects the states on free atoms' orbitals, made orthogonal by Löwdin's method, and our own script averages over energy, so counts and shares are approximate.", "A shell's centre is the mean energy of the middle 80% of its filled states, over all its element's atoms, and its marks are the means around their 10% and 90% points. Its count includes its share of the bonds, so a formally empty shell has one too.", "In our tests against measurement (in arXiv:1505.05245 and arXiv:2007.11150), r²SCAN put the d states of Zn and Cd 1.6 to 3.2 eV too high.", "Energies are from the Fermi level, and states are counted down to −12 eV, or −17 for Zn 3d, Ge 4s and Ge 4p. A shell may have gaps between its marks, so its centre is a mean and needn't be a level. Weight in a distant band can pull a mark far out, and the centre too.", "Densities of states are of both spins, and are converged to about 5%, except beside narrow peaks and in dips. Those at the Fermi level are averaged over about 0.1 eV, so beside a steep edge they take in its tail.", "The empty d shell of Ca is projected on for the shares, and not for the counts.", "The d shell of Ca is wide enough to take in part of the neighbours' states, so its weight at the Fermi level can be too high.", "These states are calculated without spin–orbit coupling, which would split Au 5d."], "caution": "Some of these results are doubtful; see the notes after them.", "values": {"filled_shells": {"Au 5d": {"electrons_per_atom": 9.8, "centre_eV": -5.02, "lower_mark_eV": -6.6, "upper_mark_eV": -4.0}, "Zn 3d": {"electrons_per_atom": 10.0, "centre_eV": -7.6, "lower_mark_eV": -7.9, "upper_mark_eV": -6.7}, "Ge 4s": {"electrons_per_atom": 1.8, "centre_eV": -8.46, "lower_mark_eV": -10.6, "upper_mark_eV": -2.8}, "Ge 4p": {"electrons_per_atom": 3.7, "centre_eV": -3.15, "lower_mark_eV": -7.0, "upper_mark_eV": -0.7}}, "states_at_the_fermi_level_per_eV_per_atom": 0.37, "mean_states_per_eV_per_atom_in_ranges_from_the_fermi_level": {"−1.5 to 0 eV": 0.33, "−0.3 to 0 eV": 0.37, "0 to 0.3 eV": 0.39, "0 to 1.5 eV": 0.38}, "shares_at_the_fermi_level_percent": {"Ca 3d": 27, "Ge 4p": 12, "Au 5d": 5, "Ge 4s": 1, "Zn 3d": 1, "the rest": 55}, "states_at_the_fermi_level_per_eV_per_atom_of_its_element": {"Ca 3d": 0.5, "Au 5d": 0.063, "Zn 3d": 0.007, "Ge 4s": 0.041, "Ge 4p": 0.44}}, "structure": {"cell": {"a": 4.217, "c": 11.076}, "sites": [["Ca", "2g", 0, 0.5, 0.2448], ["Au", "1a", 0, 0, 0], ["Au", "2g", 0, 0.5, 0.638], ["Zn", "1c", 0.5, 0.5, 0.5], ["Zn", "1d", 0, 0, 0.5], ["Zn", "2g", 0, 0.5, 0.8646], ["Ge", "1b", 0.5, 0.5, 0]], "relaxed_in": "r²SCAN", "starting_structure": "a calculated one from the Alexandria database"}, "ground_state": {"method": "r²SCAN", "program": "our DFT code", "energy_above_hull_meV_per_atom": 67, "magnetic_order": "none"}, "notes_on_the_results": {"notes": ["Within 1.5 eV of the Fermi level the density of states, per eV and atom and averaged over about 0.1 eV, is highest (0.43) at +0.75 eV. Within 1.5 eV of the Fermi level it is lowest (0.29) at −0.90 eV.", "The rest of the states lies in shells that aren't named, such as most elements' outer s, or in no orbital, as between the atoms. At the Fermi level it is so large that the named shells are a poor description. Most metals' empty p shells aren't projected on, so their neighbours' counts and shares take in part of that weight."]}, "run_times": {"this_property": ["Our DFT code, r²SCAN single point with density of states, 2 runs (10 atoms, 324 k-points, 1,536-point k-mesh for the density of states): 37 to 40 s each on 16 vCPUs (AMD EPYC).", "Of these, the runs added for the analysis of the shells (methods run: r²SCAN) used 11 vCPU-minutes.", "Of these, the runs added for the analysis of the Fermi level (methods run: r²SCAN) used 9.9 vCPU-minutes.", "A calculation may also rest on runs that weren't added for it."]}}